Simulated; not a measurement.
{"material": "amorphous C₈₀H₂₀ at 2.310 g/cm³", "nominal_atomic_percent": {"C": 80.0, "H": 20.0}, "how_its_cells_were_made": "Learned potentials (NEPs) cooled 6 melts of about 118 atoms (starting temperature 4000 K) at 140 to 560 K/ps, at the stated density. Of several coolings of each, the amorphous one of lowest energy was annealed by the learned potential PET-MAD. The amorphous ones were 5 from NEP89. VASP, in r²SCAN+rVV10 without spin, then relaxed each glass's atoms at 0 K. Springs hindered gas molecules from forming while it was hot. The density is an input. So fast a quench leaves far more dangling bonds than a real film has, and the composition may really crystallise or unmix.", "remarks": ["Some of these results are doubtful; see the notes after them."], "cell": "Number 3 of 5. One cell's values scatter about the glass's.", "atoms_in_the_cell": {"C": 91, "H": 22}, "structure": {"method": "A learned potential's quench, last relaxed in r²SCAN+rVV10 by our DFT code.", "cubic_cell_side_angstrom": 9.29, "positions_angstrom": {"C": [[8.28, 6.27, 8.34], [4.06, 6.09, 0.54], [4.76, 2.76, 7.83], [1.74, 2.8, 6.45], [5.98, 2.15, 7.88], [7.14, 2.95, 8.13], [7.31, 9.17, 0.65], [4.12, 6.24, 7.02], [2.15, 5.44, 3.78], [9.13, 3.88, 1.93], [8.86, 5.73, 5.95], [5.83, 4.9, 8.32], [3.97, 3.68, 1.15], [0.73, 5.0, 6.45], [3.52, 1.99, 7.83], [1.0, 7.7, 3.84], [6.63, 6.94, 6.81], [1.12, 5.07, 7.73], [1.8, 2.45, 1.31], [4.73, 4.12, 7.82], [0.79, 6.2, 3.56], [4.89, 4.22, 4.05], [5.48, 6.59, 1.16], [0.84, 8.02, 5.29], [1.88, 7.23, 0.26], [3.73, 3.78, 4.69], [8.62, 1.79, 6.48], [8.82, 5.77, 4.45], [4.13, 9.2, 4.74], [8.54, 8.45, 0.87], [5.61, 9.28, 6.73], [4.08, 1.37, 1.82], [6.87, 2.89, 5.15], [2.81, 0.05, 4.23], [3.37, 6.02, 3.27], [3.62, 4.9, 7.5], [1.5, 3.96, 5.71], [3.25, 7.26, 0.48], [1.37, 8.24, 8.8], [1.18, 3.78, 1.55], [3.94, 8.45, 0.73], [7.09, 4.23, 8.58], [4.6, 7.98, 2.79], [1.05, 6.07, 0.72], [1.39, 1.32, 2.29], [1.95, 1.11, 4.59], [3.28, 4.88, 0.87], [9.26, 2.38, 8.88], [8.41, 3.15, 2.91], [5.36, 6.09, 9.09], [5.48, 1.28, 1.32], [3.31, 2.56, 1.42], [0.26, 5.59, 8.77], [8.45, 2.44, 7.81], [7.13, 3.79, 3.05], [6.19, 0.72, 7.74], [8.3, 5.08, 1.49], [9.21, 8.95, 5.54], [2.41, 4.38, 7.95], [0.06, 8.63, 8.96], [0.94, 1.62, 3.66], [5.22, 8.07, 1.45], [4.72, 5.35, 3.21], [2.26, 8.36, 3.21], [1.89, 4.89, 1.05], [5.81, 5.69, 2.29], [8.55, 7.48, 1.82], [7.95, 6.21, 6.87], [6.2, 9.25, 1.64], [5.52, 6.36, 7.65], [7.28, 0.2, 8.59], [2.06, 0.14, 2.05], [4.41, 0.4, 6.02], [8.6, 9.27, 8.03], [6.98, 4.92, 2.23], [6.41, 0.06, 3.21], [8.2, 2.36, 5.16], [5.11, 8.75, 3.75], [2.39, 4.32, 4.6], [3.39, 1.2, 6.58], [2.24, 2.87, 7.94], [0.05, 6.26, 1.9], [6.23, 3.55, 4.1], [3.32, 7.35, 2.92], [8.99, 2.31, 3.94], [8.17, 5.05, 9.2], [6.45, 8.14, 6.25], [1.39, 2.17, 9.04], [8.91, 0.46, 6.69], [2.29, 1.64, 5.85], [3.29, 0.22, 1.32]], "H": [[7.18, 8.44, 5.52], [1.6, 1.11, 8.92], [8.72, 0.06, 4.66], [3.58, 1.3, 8.67], [6.12, 2.09, 1.65], [7.98, 6.38, 4.13], [5.05, 3.69, 1.19], [0.16, 8.22, 3.36], [7.91, 7.18, 8.75], [8.72, 2.5, 0.52], [3.5, 7.09, 7.32], [6.54, 1.1, 3.51], [6.32, 2.8, 6.06], [5.39, 1.34, 0.25], [7.71, 7.48, 2.5], [4.05, 1.37, 2.92], [4.18, 6.24, 5.92], [3.88, 2.94, 5.34], [1.51, 7.61, 6.04], [7.28, 8.82, 3.58], [2.03, 8.77, 8.12], [8.61, 4.75, 4.17]]}}, "density": {"method": "It's an input.", "g_per_cm3": 2.31}, "pressure": {"method": "The static pressure at that density, in r²SCAN+rVV10 by our DFT code.", "known_error": "It was within 1.5 GPa of VASP's in 19 films. It depends on the quench, and isn't a prediction of a deposited film's stress.", "gpa": 5.5}, "thermal_conductivity": {"method": "Calculated by the harmonic theory of Allen and Feldman, in r²SCAN+rVV10 without spin, by our plane-wave PAW DFT code. That relaxed the cell's atoms again at its volume, to 0.003 eV/Å, and found its force constants by perturbation theory, at 500 eV and the k-point (¼, ¼, ¼). They were interpolated to 4×4×4 wavevectors, with the long-ranged forces of the Born charges. A mode's diffusivity sums its couplings to the others by the heat flux, and we gave that sum's delta function a Gaussian's standard deviation of 2.8 meV, which is four spacings of the lower half of the modes. The modes have Bose–Einstein statistics, and the structure is frozen at every temperature. Anharmonicity, the long free paths of sound waves, any electrons' heat and a film's interfaces are left out.", "known_error": "It failed its check, and can read far too low. For 17 films of silicon nitride, silicon and carbon at room temperature, it gave a median 0.7 of the measured value, and 0.4 to 1.0 for eight in ten. It told them apart no better than one constant does. Hydrogenated silicon came out at a third of the measured value, and a bulk diamond-like carbon at under a tenth. Three carbon films read 0.8 to 1.5 at room temperature, and 0.4 to 0.9 at 100 K.", "cautions": ["Some of these results are doubtful; see the notes after them."], "at_300_k_w_per_m_k": 1.52, "along_x_y_and_z_at_300_k_w_per_m_k": [1.93, 1.44, 1.2], "by_temperature_w_per_m_k": {"100 K": 0.395, "150 K": 0.712, "200 K": 1.02, "250 K": 1.29, "300 K": 1.52, "400 K": 1.87, "500 K": 2.11, "600 K": 2.27}, "notes_on_the_results": {"cautions": ["In this cell, halving or doubling the Gaussian changes the value at 100 K by 22%."]}}, "dielectric_response": {"method": "Perturbation theory in r²SCAN+rVV10 by our DFT code, on a shifted 2×2×2 mesh, with the ions' part from the harmonic modes at Γ. One soft mode can dominate that part in a cell.", "known_error": "These weren't checked against measurements, and defect levels in a quenched cell's gap can inflate them. In 16 cells the electronic constant was a median 7% above that of a method in VASP, and the static one 11%. In this cell, the program warned that the k-points may be too few for this response.", "electronic_dielectric_constant": 12.8, "static_dielectric_constant": 14.3, "mean_born_charges_e": {"C": -0.02, "H": 0.08}}, "notes_on_the_results": {"remarks": ["1 of the 6 melts ended with crystallites or stacked layers, and is left out."]}, "run_times": ["r²SCAN+rVV10 relaxation, perturbation theory with a field and Allen–Feldman sums in our DFT code (113 atoms): 512 s on 16 vCPUs (AMD EPYC)."]}